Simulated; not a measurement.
{"formula": "Ti3O2", "space_group": "R-3c", "property": "band gap", "method": {"name": "HSE06, without phonons or spin–orbit coupling", "program": "dft", "known_error": "In our tests HSE06 closed several narrow gaps, of up to 0.3 eV, and an optical one of 0.75 eV. A zero can also be false where the real crystal has a lower symmetry."}, "notes": ["The calculation keeps the crystal's symmetry, so it could miss a gap that needs orbitals or charges to order, or atoms to pair."], "values": {"band_gap_eV": 0.0}, "structure": {"cell": {"a": 5.093, "c": 14.827}, "sites": [["Ti", "18e", 0.3306, 0, 0.25], ["O", "12c", 0, 0, 0.1625]], "relaxed_in": "r²SCAN", "starting_structure": "a calculated one from the Materials Project"}, "ground_state": {"method": "r²SCAN", "program": "dft", "energy_above_hull_meV_per_atom": 55, "band_gap_eV": 0.0, "magnetic_order": "none"}, "notes_on_the_results": {"notes": ["The valence and conduction bands overlap, by at least 0.49 eV."]}, "run_times": {"this_property": ["HSE06 single point with band energies (10 atoms, 196 k-points, bands at 5 k-points): 3.0 min on 16 vCPUs (Intel Xeon).", "HSE06 single point (10 atoms, 196 k-points): 66 s on 16 vCPUs (Intel Xeon).", "Together these used 66 vCPU-minutes."]}}